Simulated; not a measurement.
{"formula": "Bi2NiInO6", "space_group": "Pc", "property": "band gap and magnetic moments under pressure", "method": {"name": "r²SCAN+U (U = 2.4 eV on Ni), from cells of slightly less and more volume with the shape and atoms relaxed, at 0 K", "program": "dft", "known_error": "In our tests of r²SCAN on nine mostly stiff crystals without moments, the gap's dE/d ln V was on average 1.0 eV from the measured one and its dE/dP 7 meV per GPa, though a soft crystal's error per GPa can be many times that, and those tests say nothing of a magnet's slopes."}, "notes": ["The slopes leave out spin–orbit coupling, which can change them.", "The remaining notes are on the crystal's structure and ground state.", "In our tests on oxides of divalent Mn or Ni, the gap in r²SCAN with a U was mostly too narrow, by up to 1.8 eV.", "r²SCAN+U can choose the wrong magnetic order, or give one to a crystal that really has none."], "values": {"gap_slope_with_pressure_meV_per_GPa": -15.0, "gap_slope_with_log_volume_eV": 2.03, "least_direct_gap_slope_with_log_volume_eV": 1.42, "log_moment_slope_with_log_volume": 0.66, "hydrostatic_bulk_modulus_GPa": 135}, "structure": {"cell": {"a": 5.467, "b": 5.913, "c": 9.606, "beta": 124.46}, "sites": [["Bi", "2a", 0, 0.1953, 0], ["Bi", "2a", 0.4476, 0.2959, 0.4679], ["Ni", "2a", 0.714, 0.2549, 0.2253], ["In", "2a", 0.2167, 0.2475, 0.729], ["O", "2a", 0.0796, 0.0822, 0.2632], ["O", "2a", 0.3399, 0.4296, 0.1813], ["O", "2a", 0.4381, 0.0315, 0.6442], ["O", "2a", 0.6042, 0.3005, 0.9833], ["O", "2a", 0.8325, 0.1877, 0.4674], ["O", "2a", 0.9456, 0.4255, 0.7933]], "relaxed_in": "r²SCAN+U (U = 2.4 eV on Ni)", "starting_structure": "a calculated one from the Alexandria database"}, "ground_state": {"method": "r²SCAN+U", "program": "dft", "energy_above_hull_meV_per_atom": 81, "band_gap_eV": 0.38, "band_gap_with_spin_orbit_eV": 0.37, "magnetic_order": "antiferromagnetic"}, "notes_on_the_results": {"notes": ["With 1% less and more volume (steps of 0.01 in ln V), and the shape and atoms relaxed, in the same magnetic order, the pressure changes by +1.39 and −1.32 GPa, which is a bulk modulus of 135 GPa. Each 1% of volume changes a by 0.33%, b by 0.30% and c by 0.35%, and the angles too.", "The r²SCAN+U gap changes by −21 meV when squeezed and by +20 meV when stretched, so dE/d ln V is 2.03 eV and dE/dP is −15.0 meV per GPa.", "The least direct gap changes by −15 meV when squeezed and by +14 meV when stretched, so its dE/d ln V is 1.42 eV and its dE/dP is −10.5 meV per GPa.", "The integral of the spin density's size, which is 0.28 μB per atom, changes by −0.69% when squeezed and by +0.64% when stretched, so d ln m/d ln V is 0.66.", "The remaining notes are on the crystal's structure and ground state.", "The crystal's relaxation began in space group P2_1/c with 20 atoms in the primitive cell, and didn't keep that symmetry.", "Against the structure on which the magnetic orders were first compared, the lowest one's relaxation shifts atoms by up to 0.18 Å."]}, "run_times": {"this_property": ["r²SCAN+U relaxation in a fixed cell, 7 runs (40 atoms, 80 k-points, spin-polarised): from 2.3 min (1 step) to 11 min (8 steps) on 16 vCPUs (AMD EPYC), summing to 49 min.", "r²SCAN+U single point, 3 runs (20 atoms, 150 k-points, spin-polarised): 41 to 48 s each on 16 vCPUs (AMD EPYC), summing to 2.3 min.", "r²SCAN+U single point with band energies, 3 runs (20 atoms, 150 k-points, spin-polarised): from 56 s to 60 s (both of those: bands at 86 k-points) on 16 vCPUs (AMD EPYC), summing to 2.9 min.", "Together these used 15 vCPU-hours."]}}